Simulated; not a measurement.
{"formula": "TiNbV", "space_group": "P4/nmm", "property": "magnetic moments under pressure", "method": {"name": "r²SCAN, from cells of slightly less and more volume with the shape and atoms relaxed, at 0 K", "program": "dft", "known_error": "In our tests of r²SCAN on three strongly magnetic metals, the net moment's fall with pressure was within 12% of the measured one in two of them, but three times too small in YFe₂, and in 29 crystals whose d ln m/d ln V was 1 or more, another meta-GGA found no magnetic order in half, and typically differed by a factor of two in the rest."}, "notes": ["r²SCAN can give V, Cr or Mn moments that are too large, or that the real metal lacks, and may then make it far too soft. In one test, on ten metals in which a third or more of the atoms were of those elements and had at least 1 μB, three bulk moduli were 24 to 43% below the measured ones, and the rest within 18%.", "The remaining notes are on the crystal's structure and ground state.", "r²SCAN can give a metal moments that are too large, or that the real one lacks, and can choose the wrong order.", "r²SCAN's large moments on V made several metals' volumes over 5% too large in our tests."], "values": {"log_moment_slope_with_log_volume": 2.18, "hydrostatic_bulk_modulus_GPa": 126}, "structure": {"origin_choice": 2, "cell": {"a": 3.266, "c": 9.347}, "sites": [["Ti", "2c", 0.25, 0.25, 0.2373], ["Nb", "2c", 0.25, 0.25, 0.5826], ["V", "2c", 0.25, 0.25, 0.9327]], "relaxed_in": "r²SCAN", "starting_structure": "a calculated one from the Alexandria database"}, "ground_state": {"method": "r²SCAN", "program": "dft", "energy_above_hull_meV_per_atom": 68, "magnetic_order": "antiferromagnetic"}, "notes_on_the_results": {"notes": ["With 2% less and more volume (steps of 0.02 in ln V), and the shape and atoms relaxed, in the same magnetic order, the pressure changes by +2.62 and −2.44 GPa, which is a bulk modulus of 126 GPa. Each 1% of volume changes a by 0.34% and c by 0.32%.", "The integral of the spin density's size, which is 0.84 μB per atom, changes by −4.54% when squeezed and by +4.17% when stretched, so d ln m/d ln V is 2.18."]}, "run_times": {"this_property": ["r²SCAN relaxation in a fixed cell, 5 runs (6 atoms, 864 k-points, spin-polarised): from 21 s (3 steps) to 54 s (4 steps) on 16 vCPUs (Intel Xeon), summing to 2.9 min."]}}